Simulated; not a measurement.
{"formula": "VSbO2F6", "space_group": "P-1", "property": "Seebeck coefficient against doping and temperature", "of": {"carriers": "electrons"}, "method": {"name": "Boltzmann equation at a constant relaxation time, on r²SCAN's bands with spin–orbit coupling and without rVV10", "program": "The DFT code and BoltzTraP2 26.3.1", "known_error": "In our only tests with gaps over 1 eV in r²SCAN, on three oxides and TiCoSb, whose gaps reach 2.2 eV, it fell short of all 14 measured coefficients, typically by a third."}, "notes": ["BoltzTraP2 interpolated the bands from 82 k-points that symmetry leaves distinct, and misses further points near the edges by about 1 meV.", "Each mass is that of one parabolic band with as many electrons and the same conductivity or Seebeck coefficient.", "While one sign of carrier conducts, the coefficient depends on how the relaxation time changes with energy, and not on its length. The second set of values has scattering in proportion to the density of states, which in doped crystals missed measurements by more, nearly always falling short, and sometimes had the wrong sign.", "Doping only moves the Fermi level in the static crystal's bands, which is crude at 10²¹ per cm³. Phonon drag and polarons are left out, and whether the crystal can be so doped or so heated isn't calculated.", "The remaining notes are on the crystal's structure and ground state.", "In our tests on thirteen oxides of pentavalent V, the gap in r²SCAN was from 13% narrower than the measured one to 30% wider, and more often wider."], "caution": "Some of these results are doubtful; see the notes after them.", "values": {"net_doping_per_cm3": [1e+18, 1e+19, 1e+20, 1e+21], "seebeck_coefficient_microvolt_per_K": {"300 K": [-769, -570, -371, -165], "600 K": [-782, -584, -385, -179], "900 K": [-804, -605, -406, -204]}, "seebeck_coefficient_with_scattering_by_density_of_states_microvolt_per_K": {"300 K": [-758, -559, -361, -161], "600 K": [-789, -590, -391, -189], "900 K": [-818, -620, -421, -222]}, "seebeck_coefficient_by_axis_microvolt_per_K": {"best conducting": {"300 K": [-773, -574, -375, -169], "600 K": [-782, -583, -384, -177], "900 K": [-797, -598, -399, -196]}, "second": {"300 K": [-750, -552, -353, -150], "600 K": [-803, -604, -406, -209], "900 K": [-866, -668, -470, -278]}, "third": {"300 K": [-729, -531, -332, -126], "600 K": [-759, -561, -362, -156], "900 K": [-794, -595, -397, -198]}}, "conductivity_over_relaxation_time_1e18_per_ohm_m_s": {"300 K": [0.0016, 0.016, 0.16, 1.5], "600 K": [0.00098, 0.0098, 0.097, 0.88], "900 K": [0.00071, 0.0071, 0.07, 0.64]}, "conductivity_over_relaxation_time_by_axis_1e18_per_ohm_m_s": {"best conducting": {"300 K": [0.0042, 0.042, 0.41, 3.8], "600 K": [0.0026, 0.026, 0.25, 2.3], "900 K": [0.0018, 0.018, 0.18, 1.7]}, "second": {"300 K": [0.0004, 0.004, 0.04, 0.34], "600 K": [0.00024, 0.0024, 0.024, 0.21], "900 K": [0.00021, 0.0021, 0.021, 0.2]}, "third": {"300 K": [0.00026, 0.0026, 0.026, 0.2], "600 K": [0.00012, 0.0012, 0.012, 0.1], "900 K": [8.3e-05, 0.00083, 0.0082, 0.073]}}, "fermi_level_above_the_conduction_band_bottom_eV": {"300 K": [-0.19, -0.13, -0.07, 0.0], "600 K": [-0.41, -0.29, -0.17, -0.05], "900 K": [-0.65, -0.47, -0.29, -0.1]}, "conductivity_mass_in_electron_masses": {"300 K": [18, 18, 18, 19], "600 K": [29, 29, 29, 32], "900 K": [40, 40, 40, 44]}, "seebeck_mass_in_electron_masses": {"300 K": [8.4, 8.4, 8.3, 7.1], "600 K": [4.7, 4.7, 4.6, 4.0], "900 K": [3.7, 3.7, 3.6, 3.3]}, "highest_power_factor_over_relaxation_time_1e10_W_per_m_K2_s": {"300 K": 4.1, "600 K": 2.9, "900 K": 2.7}, "doping_at_that_power_factor_per_cm3": {"300 K": 7e+20, "600 K": 8e+20, "900 K": 1e+21}, "seebeck_coefficient_at_that_power_factor_microvolt_per_K": {"300 K": -198, "600 K": -204, "900 K": -204}, "gap_of_these_bands_eV": 3.54}, "structure": {"cell": {"a": 5.611, "b": 6.834, "c": 7.135, "alpha": 93.02, "beta": 69.89, "gamma": 90.18}, "sites": [["V", "2i", 0.1715, 0.2067, 0.2226], ["Sb", "2i", 0.3907, 0.7528, 0.2549], ["O", "2i", 0.1451, 0.9641, 0.2601], ["O", "2i", 0.4543, 0.2215, 0.0411], ["F", "2i", 0.0306, 0.7488, 0.9042], ["F", "2i", 0.166, 0.5658, 0.2039], ["F", "2i", 0.2228, 0.7391, 0.5359], ["F", "2i", 0.2333, 0.3024, 0.4296], ["F", "2i", 0.3898, 0.0537, 0.7089], ["F", "2i", 0.3784, 0.4459, 0.7571]], "relaxed_in": "r²SCAN+rVV10", "starting_structure": "a calculated one from the Open Quantum Materials Database"}, "ground_state": {"method": "r²SCAN+rVV10", "program": "dft", "energy_above_hull_meV_per_atom": 0, "magnetic_order": "none"}, "notes_on_the_results": {"notes": ["The electrons are so heavy that they may hop rather than move in bands, which the calculation assumes.", "The bands have a gap of 3.54 eV, against a gap of 3.54 eV without spin–orbit coupling.", "Within 0.3 eV of their bottom, the conduction bands have minima at the zone-boundary point k = (0.5, 0.5, 0) (one valley) and at the zone-boundary point k = (0.5, −0.5, 0.5) (one valley, 0.22 eV higher). Here k is in the reciprocal axes of the conventional cell. Valleys with a barrier of under 15 meV between them count as one.", "The values without an axis are for grains of all orientations side by side. In so low a symmetry the axes are the conductivity's principal ones, which are found anew at each doping and temperature. It can conduct under 5% as well along the third as it does at best, so the coefficient there is of little use.", "The highest power factor is sought among the dopings of 10¹⁷ to 10²¹ per cm³ that give the coefficient the carriers' own sign, and leave the Fermi level within 0.5 eV of the gap. At 900 K it is still rising at one of those limits.", "The remaining notes are on the crystal's structure and ground state.", "The crystal's relaxation moved far from the starting structure."]}, "run_times": {"this_property": ["r²SCAN single point (20 atoms, 36 k-points): 14 s on 4 vCPUs (AMD EPYC).", "r²SCAN single point (20 atoms, 160 k-points): 22 s on 16 vCPUs (AMD EPYC).", "r²SCAN single point with band energies, 2 runs (20 atoms, 36 k-points): 8 s (bands at 67 k-points) and 14 s (bands at 156 k-points) on 16 vCPUs (AMD EPYC).", "r²SCAN+SOC single point with band energies, 2 runs (20 atoms, 36 k-points): 33 s (bands at 40 k-points) and 57 s (bands at 82 k-points) on 16 vCPUs (Intel Xeon).", "BoltzTraP2, band interpolation and Boltzmann transport (20 atoms, 19 bands, 82 irreducible k-points): 5 s on 4 vCPUs (AMD EPYC).", "BoltzTraP2, band interpolation and search for valleys (20 atoms, 19 bands, 82 irreducible k-points): 3 s on 4 vCPUs (AMD EPYC).", "Together these used 37 vCPU-minutes."]}}